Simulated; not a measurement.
{"formula": "MgMoTeO6", "space_group": "P2_12_12", "property": "piezoelectric response", "method": {"name": "r²SCAN+rVV10, from the Berry phases and stresses of strained cells, the Born charges and the vibrations at Γ, at 0 K, with the response to a field in r²SCAN", "program": "dft", "known_error": "In our tests of r²SCAN on three crystals like wurtzite, d₃₃ was 2 to 20% from the measured one, and a soft crystal's coefficients, or those whose electrons' and atoms' parts largely cancel, can be much further off."}, "notes": ["The coefficients are the independent ones of one domain, in Voigt's notation, with x along a and y in the plane of a and b. e is for a held strain, and d for a free crystal.", "The values leave out spin–orbit coupling.", "The remaining notes are on the crystal's structure and ground state.", "In a wide-gap oxide of Ti, V, Nb, Ta, Mo or W, the gap in r²SCAN+rVV10 is typically 0 to 15% below the measured edge of absorption, by our tests."], "caution": "Some of these results are doubtful; see the notes after them.", "structure": {"cell": {"a": 5.02, "b": 5.255, "c": 8.816}, "sites": [["Mg", "2a", 0, 0, 0.0317], ["Mo", "2b", 0, 0.5, 0.6889], ["Te", "2b", 0, 0.5, 0.2465], ["O", "4c", 0.1492, 0.2831, 0.5721], ["O", "4c", 0.2233, 0.671, 0.1065], ["O", "4c", 0.2346, 0.1733, 0.2068]], "relaxed_in": "r²SCAN+rVV10", "starting_structure": "a measured one from the Crystallography Open Database"}, "values": {"largest_longitudinal_e_C_per_m2": 0.05, "largest_longitudinal_d_pC_per_N": 0.7, "largest_shear_d_pC_per_N": 4.0, "size_of_hydrostatic_d_pC_per_N": 0.0, "largest_longitudinal_g_mV_m_per_N": 5.5, "largest_thickness_coupling_k2_percent": 0.0, "largest_shear_thickness_coupling_k2_percent": 0.1, "largest_clamped_film_e31f_C_per_m2": 0.12, "largest_harvesting_figure_GPa": 0.1, "e_C_per_m2": {"e14": 0.02, "e25": -0.12, "e36": -0.04}, "d_pC_per_N": {"d14": 1.2, "d25": -4.0, "d36": -0.7}, "elastic_constants_GPa": {"C11": 173, "C12": 73.4, "C13": 34.4, "C22": 167, "C23": 14.2, "C33": 86.2, "C44": 18.6, "C55": 29.1, "C66": 53.8}}, "ground_state": {"method": "r²SCAN+rVV10", "program": "dft", "energy_above_hull_meV_per_atom": 11, "magnetic_order": "none"}, "notes_on_the_results": {"notes": ["The longitudinal e is largest in size along (x, y, z) = (0.58, 0.58, 0.58), at −0.05 C/m². Of that, −0.40 comes from the electrons with the atoms held, and +0.35 from the atoms' shifts.", "A plate's most nearly longitudinal thickness vibration has a coupling k² of under 0.1%, however the plate is cut. A shear thickness vibration's k² is up to 0.1%, with the normal along (x, y, z) = (0.00, 0.54, 0.84). Its motion is along (x, y, z) = (1.00, 0.00, 0.00), with an e of 0.07 C/m² in size and a stiffness at zero field of 36.2 GPa. The static permittivity along that normal is 10.7.", "In a film that its substrate holds in the plane, the transverse coefficient e₃₁,f, which is the charge on its faces for a stretch in the plane, is up to 0.12 C/m² in size, with the film's normal along (x, y, z) = (0.29, 0.91, 0.31). With that normal, e₃₁,f is +0.12 C/m² for a stretch along (x, y, z) = (0.72, 0.01, −0.70), against −0.08 for one across that. Of the +0.12, +0.54 comes from the electrons with the atoms held, and −0.42 from the atoms' shifts, to which the vibration at 77 cm⁻¹ (57% Te, 26% O and 18% Mo, by kinetic energy) gives −0.39. The harvesting figure e₃₁,f²/ε is up to 0.1 GPa, with the normal along (x, y, z) = (0.40, 0.80, 0.45), where the film's relative permittivity is 17.2.", "In size, the largest longitudinal d is 0.7 pC/N, along (x, y, z) = (0.58, 0.58, 0.58). The largest voltage coefficient g of a plate with electrodes on its faces, which is d over the free crystal's permittivity, both along its normal, is 5.5 mV m/N, along (x, y, z) = (0.53, 0.48, 0.70). The largest shear coefficient of any cut is 4.0 pC/N in size, with the field along b, and the shear in the plane normal to the field. The crystal isn't polar, so an equal pressure on all sides gives no polarisation.", "The electrons' and the atoms' parts largely cancel, so e and the figures that follow from it are rough."]}, "run_times": {"this_property": ["r²SCAN+rVV10 finite-difference Γ-point phonons with their ground state (18 atoms, 48 k-points): 95 s on 16 vCPUs (AMD EPYC).", "r²SCAN DFPT permittivity and Born charges with their ground state (18 atoms, 48 k-points, further k-points of its own for the field's response): 19 s on 16 vCPUs (AMD EPYC).", "r²SCAN+rVV10 single point with Berry-phase polarisation, 7 runs (18 atoms, 75 k-points): 50 to 80 s each on 4 vCPUs (AMD EPYC), summing to 8.0 min.", "Together these used 62 vCPU-minutes."]}}